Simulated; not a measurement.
{"formula": "In2AlMoO6", "space_group": "R3", "property": "lattice thermal conductivity", "of": {"temperature_K": 300}, "method": {"name": "the phonons' Boltzmann equation with three-phonon, four-phonon and isotope scattering but none by spins, and wave-like tunnelling between branches, on forces from r²SCAN+U", "program": "Our DFT code, phono3py 4.13 and FourPhonon 1.3, with our own scripts for the force constants", "known_error": "In our test of r²SCAN near 300 K on 44 crystals that are bonded in three dimensions, it lay typically 13% above single crystals' measured values and 50% above polycrystals', and one in ten was off by a factor of 2. None of those was a metal or a magnet, or held hydrogen."}, "notes": ["In and Al are ordered here on sites with like surroundings, over which a real sample may mix them at random. The conductivity is the ordered model's. Scattering by disorder is left out, so the disordered alloy's may be several times lower, above all where it mixes unlike masses.", "The conductivity is a mean over directions, for the perfect lattice as it is at 0 K, whether or not that survives to this temperature.", "The force constants were fitted to the forces in 70 randomly displaced supercells, with Born charges found by perturbation theory in our DFT code with PBEsol+U, on the crystal as relaxed in that, with a U of 4.38 eV on Mo.", "The strongest bonds set the cubic forces' share, which says little of a loosely held atom.", "The carriers' medians are weighted by the heat that each mode carries, and that of the free path needn't be the product of the other two. These medians follow whichever modes still carry the heat, so more scattering can raise them.", "Branches are counted from the lowest at each wavevector.", "The phonons' mesh has 1,089 wavevectors, and a listed mode's share of the heat is that of all its equivalent wavevectors together. The modes nearest Γ also stand for the longer waves that the mesh misses, so their shares, and those of the lowest frequencies, depend on the mesh.", "Tunnelling between branches is in the conductivity, and is left out of the shares of the heat and of the medians.", "An element's sites are numbered in the order in which the structure lists them.", "The heat capacity and the diffusivity too are the vibrations' alone.", "Wavevectors q are in the reciprocal axes of the conventional cell.", "The remaining notes are on the crystal's structure and ground state.", "In r²SCAN+U, our DFT code puts Mo₂O₃, of which our lists have no measured sample, 0.2 eV per Mo below a mixture of Mo and MoO₂, with the metal at its fitted energy. VASP, whose U acts on other orbitals, puts it 0.1 eV above. So the energy of a reaction in which trivalent Mo changes its valence is unsure by a few tenths of an eV per Mo, which can bear on the energy above the hull.", "The gap in r²SCAN+U may be too narrow, but a U on Mo or W can also open a gap in a crystal that is really a metal.", "r²SCAN+U can choose the wrong magnetic order, or give one to a crystal that really has none."], "values": {"conductivity_W_per_m_K": 12, "conductivity_by_axis_W_per_m_K": {"a": 12, "b": 12, "c": 11}, "isotopically_pure_conductivity_W_per_m_K": 12, "conductivity_in_100_nm_grains_W_per_m_K": 5.9, "conductivity_by_axis_within_one_100_nm_grain_W_per_m_K": {"a": 6.1, "b": 6.1, "c": 5.6}, "frequency_below_which_heat_is_carried_in_100_nm_grains_cm-1": {"50%": 88, "90%": 170}, "percent_of_heat_by_the_lowest_three_branches_in_100_nm_grains": 83, "lattice_thermal_diffusivity_mm2_per_s": 4.3, "isochoric_heat_capacity_MJ_per_m3_K": 2.76, "heat_carriers": {"median_free_path_nm": 110, "median_speed_km_per_s": 3.6, "median_lifetime_ps": 24, "percent_of_heat_capacity_that_carries_half_the_heat": 0.49}, "frequency_below_which_heat_is_carried_cm-1": {"50%": 68, "90%": 122}, "percent_of_heat_by_frequency_cm-1": {"0 to 40": 17, "40 to 60": 28, "60 to 80": 18, "80 to 100": 18, "100 to 120": 9, "120 to 140": 4, "140 to 160": 1, "160 to 180": 1, "over 180": 5}, "percent_of_heat_by_branch": {"1": 24, "2": 33, "3": 34, "4": 1, "5": 1, "6": 1, "7 to 30": 5}, "modes_that_carry_the_most_heat": [{"branch": 3, "at": "q = (1/11, 0, 0)", "equivalent_wavevectors": 6, "frequency_cm-1": 47, "speed_km_per_s": 7.0, "lifetime_ps": 75, "percent_of_heat": 10.4}, {"branch": 2, "at": "q = (1/11, 0, 0)", "equivalent_wavevectors": 6, "frequency_cm-1": 28, "speed_km_per_s": 4.1, "lifetime_ps": 100, "percent_of_heat": 4.8}, {"branch": 3, "at": "q = (0, 0, 1/3)", "equivalent_wavevectors": 2, "frequency_cm-1": 49, "speed_km_per_s": 5.9, "lifetime_ps": 88, "percent_of_heat": 4.0}, {"branch": 3, "at": "q = (1/11, 0, 1/3)", "equivalent_wavevectors": 6, "frequency_cm-1": 69, "speed_km_per_s": 6.4, "lifetime_ps": 27, "percent_of_heat": 3.2}, {"branch": 2, "at": "q = (0, 1/11, 1/3)", "equivalent_wavevectors": 6, "frequency_cm-1": 39, "speed_km_per_s": 4.1, "lifetime_ps": 65, "percent_of_heat": 3.1}, {"branch": 3, "at": "q = (1/11, 1/11, 0)", "equivalent_wavevectors": 6, "frequency_cm-1": 81, "speed_km_per_s": 6.7, "lifetime_ps": 28, "percent_of_heat": 2.9}, {"branch": 3, "at": "q = (0, 1/11, 1/3)", "equivalent_wavevectors": 6, "frequency_cm-1": 68, "speed_km_per_s": 6.4, "lifetime_ps": 20, "percent_of_heat": 2.4}, {"branch": 1, "at": "q = (0, 1/11, 1/3)", "equivalent_wavevectors": 6, "frequency_cm-1": 34, "speed_km_per_s": 3.3, "lifetime_ps": 68, "percent_of_heat": 2.1}], "heat_capacity_weighted_anharmonic_linewidth_percent_of_frequency": 1.5, "cubic_forces_at_classical_thermal_displacements_percent_of_harmonic": 14, "four_phonon_percent_of_heat_carrying_phonons_scattering": 3, "tunnelling_percent_of_conductivity": 2}, "structure": {"cell": {"a": 5.308, "c": 13.938}, "sites": [["In", "3a", 0, 0, 0], ["In", "3a", 0, 0, 0.4982], ["Al", "3a", 0, 0, 0.7118], ["Mo", "3a", 0, 0, 0.2131], ["O", "9b", 0.0024, 0.3778, 0.4466], ["O", "9b", 0.061, 0.6882, 0.2873]], "relaxed_in": "r²SCAN+U (U = 2.7 eV on Mo)", "starting_structure": "a calculated one from the Alexandria database"}, "ground_state": {"method": "r²SCAN+U", "program": "our DFT code", "energy_above_hull_meV_per_atom": 61, "magnetic_order": "antiferromagnetic"}, "notes_on_the_results": {"notes": ["The forces are those of the antiferromagnetic state that was calculated, at 0 K. Its spins then have less symmetry than the crystal, so the fit averages the force constants over their domains, and misses the harmonic forces by 0.5%. Heat that the spins carry is left out, and so is their scattering of phonons. That scattering would lower the lattice's part, above all where the spins are disordered. In our test at 300 K, MnF₂, MnO and MnTe, and NiO and Fe₂O₃ with a U, came out at 0.7 to 1.4 times their measured conductivities, but Cr₂O₃ at 3.4 times.", "The conductivity would be 3% higher without four-phonon scattering, and unchanged in the relaxation-time approximation.", "Our own correction for the longest sound waves, which phono3py's mesh samples poorly, gives 15% of the conductivity.", "The grains' walls are taken to scatter every phonon. The conductivity in grains includes 0.25 W/(m K) of tunnelling, which was calculated again with the walls' scattering added to the modes' widths. The values by axis within one grain include tunnelling.", "By the fitted force constants, the lowest optical mode at Γ is 144 cm⁻¹, moving the atoms mostly along c, with 87% of its kinetic energy on In (54% on In2 and 33% on In1); and the lowest mode of the waves that double the cell, at q = (0, 1/2, 1), is 101 cm⁻¹, moving the atoms mostly along c, with 73% of its kinetic energy on In (50% on In1 and 23% on In2), 14% on Mo and 11% on O. A mode can be low because its atoms are heavy, so these shares needn't show which atom is held most loosely.", "A separate calculation of its harmonic spectrum, by frozen waves, found no imaginary mode at its own wavevectors."]}, "run_times": {"this_property": ["Drawing of randomly displaced supercells: 2 s on 4 vCPUs (AMD EPYC).", "Our DFT code, r²SCAN+U single point, 74 runs (spin-polarised): from 10 s (60 atoms, 2×2×2 k-mesh) to 2.2 min (100 atoms, 2×2×2 k-mesh) on 16 vCPUs, summing to 53 min.", "Our DFT code, PBEsol+U single point (20 atoms, 48 k-points, spin-polarised): 34 s on 4 vCPUs (Intel Xeon).", "Our DFT code, PBEsol+U single point (20 atoms, 196 k-points, spin-polarised): 18 s on 16 vCPUs (AMD EPYC).", "Our DFT code, PBEsol+U relaxation (20 atoms, 48 k-points, spin-polarised, 5 steps): 8 s on 16 vCPUs (AMD EPYC).", "Our DFT code, PBEsol+U single point with band energies, 2 runs (20 atoms, 196 k-points, spin-polarised): 36 s (bands at 133 k-points) and 45 s (bands at 14 k-points) on 16 vCPUs.", "Our DFT code, PBEsol+U DFPT permittivity and Born charges with their ground state (20 atoms, 75 k-points, further k-points of its own for the field's response, spin-polarised): 77 s on 16 vCPUs (AMD EPYC).", "phono3py and FourPhonon, phonon Boltzmann transport with three-phonon scattering and randomly sampled four-phonon processes, after a fit of force constants to given forces (10 atoms, 1,089 three-phonon q-points): 5.3 min on 16 vCPUs (AMD EPYC).", "Together these used 16 vCPU-hours."]}}